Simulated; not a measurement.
{"formula": "HfTiO4", "space_group": "I4_1/a", "property": "band gap", "method": {"name": "HSE06, without phonons or spin–orbit coupling, but for the values that name the coupling", "program": "dft"}, "notes": ["HSE06's band edges were sought on its k-mesh, at points where the ground state's bands lie at or near their edges, and where its own levels pointed to a narrower gap. So a place that symmetry doesn't fix is usually taken from those bands, and is only rough.", "The change that spin–orbit coupling makes to the gap is from HSE06 made self-consistent with it.", "Coordinates of k are in the reciprocal axes of the conventional cell."], "values": {"band_gap_eV": 4.97, "gap_type": "indirect", "valence_top_at": "zone-boundary point k = (0, 0, 1)", "conduction_bottom_at": "near k = (0.53, 0.47, 0.06)", "least_direct_gap_eV": 5.11, "least_direct_gap_at": "near k = (0, 0, 0.88)", "band_gap_with_spin_orbit_eV": 4.97, "least_direct_gap_with_spin_orbit_eV": 5.11}, "measured": ["Measured on HfTiO4 (orthorhombic, Pbcn): optical gap 3.42 eV (film, annealed, indirect allowed transition, XPS Hf:Ti 0.38:0.62, optical absorption).", "Measured on HfTiO4 (orthorhombic, Pbcn): optical gap 3.42 eV (nanostructure, nanocrystalline sputtered film, allowed indirect transition, optical transmission)."], "structure": {"origin_choice": 2, "cell": {"a": 4.944, "c": 10.421}, "sites": [["Hf", "4a", 0, 0.25, 0.125], ["Ti", "4b", 0, 0.25, 0.625], ["O", "16f", 0.1862, 0.0172, 0.2885]], "relaxed_in": "r²SCAN", "starting_structure": "a calculated one from the Alexandria database"}, "ground_state": {"method": "r²SCAN", "program": "dft", "energy_above_hull_meV_per_atom": 19, "band_gap_eV": 3.7, "band_gap_with_spin_orbit_eV": 3.7, "magnetic_order": "none"}, "notes_on_the_results": {"on_the_method": {"known_error": "In our tests on 35 oxides of early transition metals to which it gave over 4 eV, HSE06's gap was always wider than the measured one, mostly an edge of absorption, by 1.0 eV on average."}}, "run_times": {"this_property": ["HSE06 single point with band energies, 2 runs (12 atoms): 9 s (32 k-points, bands at 2 k-points) and 16 s (4×4×4 k-mesh, bands at 3 k-points) on 16 vCPUs (AMD EPYC).", "HSE06+SOC single point with band energies (12 atoms, 32 k-points, bands at 2 k-points): 67 s on 16 vCPUs (AMD EPYC).", "Together these used 25 vCPU-minutes."]}}